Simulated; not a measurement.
{"formula": "CaMg3Si3O10", "space_group": "P-1", "property": "refractive index and optical absorption", "method": {"name": "r²SCAN by independent particles, moved to HSE06's gap, without excitons, local fields, phonons or spin–orbit coupling", "program": "dft", "known_error": "In our tests on 54 crystals with direct gaps over 1.2 eV, it missed the refractive index measured below the gap by 3% on average, while Abbe numbers were about a quarter too high, and absorption near the edge was often only half the measured."}, "notes": ["The remaining notes are on the crystal's structure and ground state.", "The gap in r²SCAN is typically 20 to 30% too narrow, by our tests."], "values": {"refractive_index_at_long_wavelengths": 1.66, "electronic_permittivity": 2.76, "refractive_index_at_589_nm": 1.67, "refractive_index_at_589_nm_by_polarisation": {"at 21° from c": 1.67, "at 29° from a": 1.67, "at 47° from b": 1.68}, "birefringence_at_long_wavelengths": 0.013, "birefringence_at_589_nm": 0.014, "abbe_number": 70, "onset_of_direct_absorption_at_1_per_μm_eV": 5.78, "onset_above_band_gap_eV": 0.4, "onset_of_direct_absorption_at_10_per_μm_eV": 7.91, "direct_absorption_at_589_nm_per_μm": 0, "efficiency_of_an_ideal_solar_cell_0.5_μm_thick_by_direct_absorption_percent": 0.0}, "structure": {"cell": {"a": 8.826, "b": 9.719, "c": 10.284, "alpha": 64.37, "beta": 83.97, "gamma": 65.81}, "sites": [["Ca", "2i", 0.1167, 0.6317, 0.5723], ["Ca", "2i", 0.1315, 0.619, 0.0509], ["Mg", "1a", 0, 0, 0], ["Mg", "1h", 0.5, 0.5, 0.5], ["Mg", "2i", 0.2436, 0.7446, 0.2526], ["Mg", "2i", 0.3326, 0.8471, 0.4595], ["Mg", "2i", 0.347, 0.8339, 0.9499], ["Mg", "2i", 0.4343, 0.9311, 0.1586], ["Mg", "2i", 0.4362, 0.9423, 0.6548], ["Si", "2i", 0.0616, 0.9485, 0.6951], ["Si", "2i", 0.1594, 0.2268, 0.752], ["Si", "2i", 0.1693, 0.2298, 0.2444], ["Si", "2i", 0.2662, 0.3378, 0.4497], ["Si", "2i", 0.279, 0.3344, 0.939], ["Si", "2i", 0.4525, 0.5637, 0.7984], ["O", "2i", 0.0009, 0.2, 0.2987], ["O", "2i", 0.0103, 0.7788, 0.1782], ["O", "2i", 0.1021, 0.8758, 0.3763], ["O", "2i", 0.1169, 0.8749, 0.8671], ["O", "2i", 0.1259, 0.3211, 0.5722], ["O", "2i", 0.141, 0.341, 0.0645], ["O", "2i", 0.1604, 0.3661, 0.3049], ["O", "2i", 0.1792, 0.3684, 0.7951], ["O", "2i", 0.2128, 0.9577, 0.5933], ["O", "2i", 0.2289, 0.9449, 0.0747], ["O", "2i", 0.2761, 0.5082, 0.425], ["O", "2i", 0.3077, 0.5017, 0.9026], ["O", "2i", 0.3307, 0.0655, 0.7856], ["O", "2i", 0.3364, 0.0673, 0.2884], ["O", "2i", 0.3722, 0.6013, 0.1357], ["O", "2i", 0.3769, 0.6165, 0.6371], ["O", "2i", 0.43, 0.1684, 0.4833], ["O", "2i", 0.4366, 0.1635, 0.9916], ["O", "2i", 0.443, 0.7293, 0.339], ["O", "2i", 0.463, 0.7151, 0.819]], "relaxed_in": "r²SCAN", "starting_structure": "a calculated one from the Materials Project"}, "ground_state": {"method": "r²SCAN", "program": "dft", "energy_above_hull_meV_per_atom": 59, "magnetic_order": "none"}, "notes_on_the_results": {"notes": ["Every transition is moved up by 1.04 eV, which makes the least direct gap 5.43 eV, as in HSE06. The band gap in HSE06 is 5.38 eV, and without phonons nothing is absorbed between the two.", "The transition across r²SCAN's least direct gap, at Γ, is weak: its Kane energy 2|p|²/m is 0.46 eV, as a mean over polarisations. That is summed over the 2 transitions within about 0.03 eV of the lowest. The first transition at that point whose mean Kane energy is 1 eV or more lies 2.22 eV higher.", "Direct absorption that is under 1 per μm, but can still matter in a thick piece, begins at the least direct gap of 5.43 eV.", "Some polarisation reaches 1 per μm at 5.49 eV, and at 5.93 eV all of them do, a spread of 0.44 eV. The first polarisation lies at 49° from c and the last at 30° from b, 87° apart.", "The onsets share the error of HSE06's gap. In our tests on crystals other than halides to which it gave 4 to 6 eV, HSE06 missed 14 measured band gaps by 0.4 eV on average, nearly always too narrow, and 28 edges of absorption by as much, either way."]}, "run_times": {"this_property": ["HSE06 single point with band energies (68 atoms, 8 k-points, bands at 4 k-points): 52 s on 32 vCPUs (Intel Xeon).", "r²SCAN single point with independent-particle optics (68 atoms, 36 k-points, 414 bands, k·p interpolation between the k-points): 2.7 min on 16 vCPUs (Intel Xeon).", "r²SCAN single point with independent-particle optics (68 atoms, 36 k-points, 1 k-point for the optics, 125 empty bands): 72 s on 16 vCPUs (Intel Xeon).", "Together these used 90 vCPU-minutes."]}}